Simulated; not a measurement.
{"formula": "SrAg6O4", "space_group": "Pnna", "property": "relaxed structure and formation energy", "method": {"name": "r²SCAN", "program": "dft", "known_error": "On oxides and halides in our tests, it missed measured formation enthalpies by 0.07 eV per atom and volumes by 1% on average. Its competing phases and elements may have used any of our builds. Put on one zero, their energies agreed within 0.13 meV per atom in nine of ten, but about one magnetic run in fifty ended in another state."}, "notes": ["A learned potential took the relaxation's first steps, and DFT finished it. No distortion of lower symmetry was looked for, except any that an order of spins or orbitals brings, so the crystal may be unstable against one.", "The hull is built from a list of measured and predicted phases of these elements, in the same method. Most of those were relaxed by a learned potential and then loosely by DFT, which in a few left the potential's cell as it was.", "In our tests the cohesive energies of 22 transition metals missed by 0.4 eV per atom on average, and a compound carries its elements' errors in proportion.", "A label such as Ag1 counts that element's sites, in the structure's order.", "The formation energy is relative to fcc Ag, fcc Sr (ferromagnetic in r²SCAN, unlike the real metal; the moments lower that metal by about 8 meV per Sr atom) and O₂ molecules.", "Our list of phases has no other structure of this formula, so none was compared.", "r²SCAN puts Cu's and Ag's filled d levels too high, so such a compound's gap is typically 0.8 to 1.5 eV too narrow, and can close."], "values": {"formation_energy_eV_per_atom": -0.707, "energy_above_hull_meV_per_atom": 2, "cohesive_energy_eV_per_atom": 3.47, "band_gap_eV": 1.17, "gap_is_direct": false, "least_direct_gap_eV": 1.21, "density_g_per_cm3": 7.33, "volume_Å3_per_atom": 16.44, "magnetic_order": "none", "dimensions_of_bonding": 3, "is_polar": false, "nearest_neighbours_Å": {"Ag–O": 2.07, "Sr–O": 2.45}, "neighbours": {"Ag1": "2 O at 2.10 Å (180° apart) and 4 Ag (2 at 3.04 and 2 at 3.11 Å)", "Ag2": "4 O (2 at 2.38 and 2 at 2.83 Å, the nearest two 135° apart) and 6 Ag (2 at 2.82, 2 at 2.86 and 2 at 2.98 Å)", "Ag3 and Ag4": "2 O at 2.07 to 2.12 Å (161 to 176° apart) and 5 Ag at 2.82 to 3.11 Å", "Sr": "6 O (2 at 2.45, 2 at 2.49 and 2 at 2.69 Å) [SrO₆ octahedron, angles 82 to 96°]", "O1": "3 Ag (1 at 2.08, 1 at 2.10 and 1 at 2.38 Å, the nearest two 105° apart) and 2 Sr at 2.45 and 2.69 Å", "O2": "4 Ag (3 at 2.07 to 2.12 and 1 at 2.83 Å) and 1 Sr at 2.49 Å"}, "shortest_distances_of_other_pairs_Å": {"Ag–Sr": 3.48, "Sr–Sr": 3.87}, "lowest_mixture_of_other_formulas": [{"formula": "SrAg3O4", "space_group": "Pm-3n", "share_of_atoms": 0.727, "formation_energy_eV_per_atom": -0.976, "structure_is_from": "OQMD"}, {"formula": "Ag", "share_of_atoms": 0.273}], "energy_above_that_mixture_meV_per_atom": 2}, "measured": ["Measured at an unlisted temperature: a = 6.518 Å, b = 12.416 Å and c = 8.909 Å (Keller and Müller-Buschbaum, Zeitschrift für anorganische und allgemeine Chemie, 1972; COD 2002231). The relaxed volume is 0.3% larger. In the measured cell, the relaxed fractional coordinates put every atom within 0.06 Å of its measured place.", "Measured: volume 16.39 Å³/atom (diffraction)."], "structure": {"cell": {"a": 6.497, "b": 12.459, "c": 8.937}, "sites": [["Ag", "4a", 0, 0, 0], ["Ag", "4d", 0.0933, 0.25, 0.25], ["Ag", "8e", 0.076, 0.739, 0.4604], ["Ag", "8e", 0.2076, 0.1212, 0.7355], ["Sr", "4c", 0.25, 0, 0.382], ["O", "8e", 0.0457, 0.6199, 0.917], ["O", "8e", 0.0923, 0.6033, 0.3268]], "relaxed_in": "r²SCAN", "before_relaxation": {"source": "a measured one from the Crystallography Open Database", "space_group": "Pnna", "cell": {"a": 6.518, "b": 12.416, "c": 8.909}, "sites": [["Ag", "4a", 0, 0, 0], ["Ag", "4d", 0.098, 0.25, 0.25], ["Ag", "8e", 0.077, 0.739, 0.462], ["Ag", "8e", 0.204, 0.122, 0.737], ["Sr", "4c", 0.25, 0, 0.382], ["O", "8e", 0.047, 0.62, 0.916], ["O", "8e", 0.1, 0.603, 0.33]]}}, "notes_on_the_results": {"notes": ["Through its 2 O, Ag1 shares corners with 6 Ag (Ag–O–Ag 93 to 141°) and 2 Sr. Through its 4 O, Ag2 shares edges with 2 Sr, and corners with 10 Ag (Ag–O–Ag 69 to 141°) and 2 Sr. Through their 2 O, Ag3 and Ag4 each share corners with 5 Ag (Ag–O–Ag 69 to 120°) and 3 Sr. Through its 6 O, Sr shares edges with 2 Ag and 2 Sr, and corners with 16 Ag.", "The relaxed crystal is itself among the listed phases, one from the Materials Project, and the Materials Project or the COD lists a sample in its space group.", "No moments survive from a start with parallel spins.", "The band gap is indirect, from a point near k = (0, 0, 0.31) to Γ. At their nearest, the two edges' k-points lie 0.22 Å⁻¹ apart. The least direct gap lies at a point near k = (0, 0, 0.12). Here k is in the reciprocal axes of the conventional cell."]}, "run_times": {"relaxation_and_ground_state": ["The learned potential PET-MAD, first guess at the structure, which DFT may not use (44 atoms): 14 s on 4 vCPUs (AMD EPYC).", "r²SCAN single point, 2 runs (44 atoms): 19 s (48 k-points) and 27 s (18 k-points, spin-polarised) on 16 vCPUs (AMD EPYC).", "r²SCAN relaxation (44 atoms, 18 k-points, 6 steps): 24 s on 16 vCPUs (AMD EPYC).", "r²SCAN single point with band energies, 3 runs (44 atoms, 18 k-points): from 15 s (bands at 7 k-points) to 36 s (bands at 37 k-points) on 16 vCPUs (AMD EPYC), summing to 76 s.", "Together these used 40 vCPU-minutes."]}}